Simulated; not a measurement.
{"formula": "FePS3", "space_group": "C2/m", "property": "the optical frequencies, with the atoms that move in each", "method": {"name": "lattice dynamics at Γ, starting from the crystal as relaxed in BEEF-vdW", "program": "VASP 6.6.1", "run_in": "BEEF-vdW", "as_run": ["VASP calculated the vibrations at Γ from displacements in BEEF-vdW, for the relaxed crystal, in its magnetic order and averaged over that order's domains."], "in_general": "The harmonic frequencies at the zone centre of the primitive cell are calculated in the ground state's own method and magnetic order, for a metal or an insulator. They leave out the longitudinal shift, anharmonicity and the rest of the zone, so they can't show that a crystal is stable. Against 15 or more crystals' measurements, r²SCAN's and HSE06's highest frequency was typically 2 or 3% off, more if soft. Our DFT code gives the force constants, or VASP the forces on displaced atoms, from which our own scripts take them. The scripts impose the crystal's symmetry and the acoustic sum rule, and find the modes."}, "notes": ["VASP calculated the vibrations at Γ from displacements in BEEF-vdW, for the relaxed crystal, in its magnetic order and averaged over that order's domains."], "structure": {"cell": {"a": 6.032, "b": 10.268, "c": 7.08, "beta": 105.29}, "sites": [["Fe", "4g", 0, 0.132, 0], ["P", "4i", 0.4338, 0, 0.8391], ["S", "4i", 0.2657, 0, 0.2483], ["S", "8j", 0.2533, 0.3335, 0.2257]], "relaxed_in": "BEEF-vdW", "starting_structure": "a measured one from the Crystallography Open Database"}, "values": {"lowest_optical_vibration_at_Γ_in_cm⁻¹": 67, "highest_vibration_at_Γ_without_the_longitudinal_shift_in_cm⁻¹": 552}, "notes_on_the_results": {"notes": ["Optical vibrations at Γ in cm⁻¹, each with the element that has the largest share of its kinetic energy: 67 (66% S), 79 (58% Fe), 108 (63% S), 123 (66% S), 131 (43% Fe), 155 (80% Fe), 163 (57% S), 165 (48% Fe), 173 (58% S), 199 (97% S), 204 (100% S), 209 (65% S), 210 (66% S), 223 (63% S), 238 (80% S), 246 (85% S), 250 (88% S), 266 (83% S), 270 (82% S), 277 (71% S), 356 (83% S), 420 (74% S), 516 (67% P), 530 (59% P), 549 (62% P), 550 (76% P), 552 (60% P). In a polar crystal these are the transverse frequencies.", "Each element's frequency in cm⁻¹, if one of its atoms moved in every primitive cell, all in step, with the other atoms held, as a root mean square over sites and directions: Fe 154, P 426 and S 270. The root mean square of all the frequencies at Γ, with the three acoustic ones as zero, is 291 cm⁻¹."]}, "run_times": {"this_calculation": ["VASP, BEEF-vdW forces in one displaced cell for Γ phonons, 30 runs (20 atoms, 100 k-points, spin-polarised): 13 to 29 min each on 16 vCPUs, summing to 10 h."]}}